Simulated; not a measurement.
{"film": "Mo5Si3", "face": "Mo₅Si₃(110)", "precursor": "MoO2Cl2", "co_reactants": ["SiH4", "H2"], "about": "A calculated cycle of thermal atomic layer deposition (ALD), in growth on one face of the film itself, so it says nothing of nucleation on another material. Its values are calculated, and use a measurement only where they say so. The precursor and the process may never have been tried, and volatility wasn't calculated. * marks an adsorbed species, (g) a gas and (s) a solid. Formulas show which atoms are joined, and no multiple bonds.", "caveat": "In rev-vdW-DF2's tests of this slab with Cl, CO and an adatom, a finer k-mesh than the energies' moved an energy of adsorption by up to 0.01 eV (0.7%), a wider cell (where the site was the same) by 0.010 eV (0.5%), and more held layers by 0.11 eV (5.8%), where the percentages are of those energies' mean size.", "series": ["Thermal ALD on Mo₅Si₃(110) with SiH4 and then H2, in which the metal's precursor changes", "Thermal ALD on Mo₅Si₃(110) from MoO2Cl2, in which the co-reactant changes", "Thermal ALD from MoO2Cl2 and SiH4 and then H2, in which the film or its face changes"], "conditions": "MoO2Cl2 at 10 Pa for 2 s, then SiH4 at 100 Pa for 10 s, then H2 at 100 Pa for 10 s, each followed by 5 s in vacuum.", "method": {"slab": "The slab was cut from the crystal at rev-vdW-DF2's lattice (a = 9.661, c = 4.905 Å), and is 6.8 Å thick, with its lowest 39% of atoms held and Si outermost. In rev-vdW-DF2 it had the lowest surface energy of 18 endings of 3 low-index faces that aren't polar, each in its smallest cell, at chemical potentials midway between those of the film's equilibria with its two neighbouring solids.", "dft": "Plane-wave PAW DFT in our DFT code. Each adsorbed fragment and each step was calculated alone on a slab about 11 to 14 Å wide. Learned potentials proposed poses and paths, and rev-vdW-DF2 gave the structures and the adsorbates' harmonic vibrations. r²SCAN+rVV10, optB88-vdW and RPBE are single points on those. optB88-vdW is close kin to rev-vdW-DF2, so their agreement shows little. RPBE has no dispersion, and can leave a molecule unbound on those structures, which acts as a false barrier to its landing, so its kinetics means little for bulky precursors.", "network": "The steps were listed by rule: the loss of each ligand, the scissions of small fragments, chosen transfers of H and of ligands, and the ways to volatile products. A step outside that list may be faster. A metal complex or silane that any of our cycles doses is taken only in the pose in which it lands, even where a step makes it on the face. Some have a form that is lower by 0.2 to about 2 eV, so such a step can be far too slow.", "rates": "Harmonic transition-state theory, on the adsorbates' own modes less a saddle's lowest, with those under 50 cm⁻¹ raised to that, and ideal gases with their full entropy. There's no tunnelling, and equivalent paths count once. Diffusion and a molecule's landing in its adsorbed state are assumed to have no barrier. An atom joins or leaves a solid, with no barrier, as a bare adatom. On a flat face a lone one usually lies well above the solid, so the last ligand may leave more easily at a real step or island. A metal atom can also do so with one of the face's O, as at a kink, and in a further run with one halogen. Either can give etching, which may or may not be real. Where DFT's layers of a compound film's own elements, or of Al or Zn, gather into islands, atoms also pass straight between those and the solids, which can speed etching as well as growth, though a step's values are a lone adatom's. Other atoms first have to leave theirs.", "simulation": "Our own mean-field rate equations, with 15 sites a nm² and nothing fitted to measurements, ran from the clean face for up to 100 cycles. Residues can go on building up for thousands, so even a growth that isn't marked as still changing may later fall, or stop. By-products never return, one with a metal, Si or B but no C or H leaves no faster than its vapour pressure in that functional allows (where it isn't also a reactant, and the calculated solids and 100 Pa of O2 can make it up; RPBE's is often many powers of ten above the others', and can give false etching), and the face keeps its structure. In a cycle, residues stay on top and block the face, and a solid that their chemical potentials favour is only noted. The precursor was also run by itself, on the steps that all its cycles on this face share, and once more with its metal's carbides, nitrides, oxides and phosphides free to grow and one atomic layer of the film within reach. Any carbon of its own can also become graphite, with no barrier, in a third such run, and in no other. In those three its own O, and its N except on a nitride, are crowded as its other fragments are. No other solid has a surface of its own, so the model can miss the growth of an oxide that ends a real window. The cycles ended sooner only where they repeated exactly, or were very slow to integrate. Any others are marked as still changing if their deposit varied by over 5% plus 0.005 atoms a nm² in the last 30, unless they swing. A swing's mean can depend on the time steps. The metal and each calculated compound of the film's two elements can grow, with no barrier to nucleation or to mixing, though a bare metal atom reaches a compound only through its pure solid, and one atomic layer of the earlier film can react in each cycle, or in the whole of a reactant's run by itself. Many windows rest on that depth. Si or B that nothing takes up stays adsorbed, so its dose limits itself by assumption. Bare foreign adatoms that are under 1e-20 a site name no solid, unless the face also holds islands of them, or bare carbon chains.", "crowding": "A fragment's binding weakens as in DFT's layers of it, or of one with the same two or more atoms other than H, and steeply beyond the densest, which a small cell can make too sharp for a large ligand. Any other, and NH3, is raised by the layer's spreading pressure times its van der Waals footprint, and if it's volatile by at most its binding. Any attraction in DFT's layers is left out, unless single atoms gather into islands. A gas with a calculated vapour pressure counts as volatile above 1e-4 Pa, a sharp switch that can itself start or stop the growth. Only this cycle's own layers lend their curves, so another cycle on this face may crowd the same fragment differently. A molecule that may lie on top of the layer takes almost no room, so one that evaporates slowly can pile up past a layer. A metal complex's saddle is raised as its reactants are, and any other by the mean of its two sides. There are no hydrogen bonds between unlike species, so NH3 and H2O are hindered too much. In 5678 of our rev-vdW-DF2 calculations of a fragment or a saddle in a layer of another, made after this rule was chosen, the mean rise was 0.52 eV, and 0.80 eV by this rule, whose mean error was 0.50 eV (77% of the rises' mean size). 40% of those layers were of O, CO, Cl or F, and 75% on pure metals. A full layer can jam, since a step's products need their whole size in it, which can give a false lack of growth. Growth can be very sensitive to those sizes: making one residue 7% smaller cut one cycle's a hundredfold, and giving fragments that differ only in H their own sizes, in place of one, moved some onsets by over 200 K, in several functionals alike. The model also assumes that H crowds only H, that bare metal atoms crowd only each other, that a co-reactant's own O, N, halogen, Si, B, Al or Zn species crowd only each other (but for O beside a halide or oxide precursor), and that all the rest crowd each other. In DFT's layers those groups do crowd each other. The assumption stands in for a real layer's defects and for reactions on top of it, so the groups' amounts can add up to more than a real face holds. One further run has a single group."}, "checks_against_measurements": ["This model missed our pass mark against published processes (70% of each outcome right, and temperatures within 50 K, better than guessing their median and 75% in order). So did an earlier version, whose cases guided its changes. It ran at its own doses, on flat faces, and is fitted to no case, but wasn't built blind to any. Growth counted, self-limited or not, at any temperature that the paper tried, unless one foreign solid stayed favoured. The figures are rev-vdW-DF2's. Its new cases are too few for a pass. Of 6 processes that grew the metal, it grew it in 3, but all of those are just old cases with one more dose. In 6 that grew an oxide or a nitride, it grew no metal, but nothing else either. For 7 precursors, its temperatures of decomposition were a mean 219 K from the published ones (42% of the absolute temperature; +162 K with its sign), or 120 K (23%; +40 K) if their carbon can become graphite, against 85 K for guessing their median. Many of the published ones are only upper bounds, and one is disputed. On the old cases, which are no test of the changes, it grew the metal in 19 of the 24 that did (RPBE in 4, and rev-vdW-DF2 in 2 if every adsorbate crowds every other), and wrongly in 3 of the 11 that didn't. It was off by 78 K (16%; +58 K) in 18 lowest reported temperatures of growth, against 47 K for guessing, and by 267 K (50%; +255 K) in 8 of decomposition, or 126 K (24%; +37 K) with graphite, against 86 K. Temperatures outside 50 to 650 °C count as those ends, and without graphite 9 of the 15 precursors didn't decompose below 650 °C. Most of the processes that grew the metal burn the ligands of Ru, Rh or Ir, and none confirms the model's growth from a chloride, or of a silicide or an aluminide.", "The model also missed our pass mark on published processes for Co, Cu, Ni, Pt, W and four nitrides, with no silicide or aluminide among them. They were listed beforehand, but the model was then changed after runs on closely related cycles, and a few weren't calculated. In rev-vdW-DF2 it grew the metal in 13 of 15 that did (7 if every adsorbate crowds every other, and 4 in RPBE), though two of those were only a Cu precursor's own decomposition. The count stayed at 13 until more of nitrogen's steps were added, which made it 14, but that came after these results had been seen, so the gain is no test. It grew the metal in just 2 of 12 more that had been set aside as poorer tests. It grew a conducting nitride in 2 of 10 that did, and only from 450 °C. Of 28 that gave an oxide, another nitride or nothing, it wrongly grew the conductor in 11 (4 with that crowding), and nothing in 14. With O₂ or O₃ as the only co-reactant, all 12 processes of Co, Cu, Ni and W really gave oxides, but it gave the metal in 7. It was off by a mean 122 K (23% of the absolute temperature; +89 K with its sign) in 11 lowest reported temperatures of growth, most of all on the nitrides, against 79 K for guessing their median. In 11 temperatures of decomposition, many only bounds and none on Cu or Ni, it was off by 264 K (51%; +264 K), or 135 K (26%; +84 K) with graphite, against 66 K. Those figures count as 650 °C the 2 that didn't grow below that, and the 7 that didn't decompose (1 with graphite).", "Against the tabulated enthalpies of 26 whole reactions of 12 precursors (halides, carbonyls and RuO₄), for each molecule of precursor, the mean absolute error was 1.57 eV (47% of the mean size) in rev-vdW-DF2, 1.59 (47%) in r²SCAN+rVV10, 1.94 (57%) in optB88-vdW and 1.76 (52%) in RPBE. Every one was too far uphill in every method, so the methods' spread doesn't show this error. VASP repeated three of them in all but RPBE, and was a further 0.05 to 0.36 eV uphill (2% to 13% of the error). In rev-vdW-DF2, 93 differences between them of over 0.3 eV (5.1 on average) were 15% off, and 95% had the right sign. So rev-vdW-DF2 missed our pass mark (0.5 eV and 15%). For 3 that burn two precursors' ligands, the mean absolute error was 5.53 eV (8.9% of the mean size) in rev-vdW-DF2, 4.46 (7.1%) in r²SCAN+rVV10, 5.67 (9.1%) in optB88-vdW and 4.88 (7.8%) in RPBE. So rev-vdW-DF2 missed our pass mark (the same).", "Against 15 barriers of small molecules on Ru, Rh, Ir and NiAl, derived from measurements (three are those of functionals that match molecular beams, one of them RPBE), the mean absolute error was 0.41 eV (46% of the mean size) in rev-vdW-DF2, 0.50 (55%) in r²SCAN+rVV10, 0.35 (39%) in optB88-vdW and 0.16 (18%) in RPBE. On average rev-vdW-DF2 put the 7 from the gas 0.56 eV (77%) too low, the 5 splittings on the surface 0.29 eV (31%) too low and the 3 recombinations 0.28 eV (22%) too high. In rev-vdW-DF2, 29 differences between them of over 0.2 eV (0.87 on average) were 58% off, and 86% had the right sign. So rev-vdW-DF2 missed our pass mark (0.2 eV and 25%, with differences under 50% off and 85% right in sign). RPBE met it. Trends between faces are barely tested. No measured case had a halogen, a precursor or a large ligand, or was on Mo or a silicide.", "Against 9 binding energies of H, O and small molecules on Ru, Rh and Ir, derived from measurements, the mean absolute error was 0.33 eV (29% of the mean size) in rev-vdW-DF2, 0.49 (43%) in r²SCAN+rVV10, 0.33 (29%) in optB88-vdW and 0.29 (25%) in RPBE. In rev-vdW-DF2, all of them were too strong. RPBE's error is mostly that of NH₃ and two alkanes, which it binds too weakly or not at all. In rev-vdW-DF2, 7 differences between them of over 0.2 eV (0.61 on average) were 25% off, and 100% had the right sign. So rev-vdW-DF2 missed our pass mark (0.2 eV and 25%, with differences under 50% off and 85% right in sign). Trends between faces are barely tested. No measured case had a halogen, a precursor or a large ligand, or was on Mo or a compound."], "this_network": {"fragments": 45, "steps": {"with a saddle": 63, "with no saddle on their lowest proposed path": 2, "with an estimated top": 7, "dropped, since a fragment of theirs falls apart by itself": 1}, "layers": 9}, "how_steps_are_given": "Each functional's list is the reaction energy and the barrier (electronic, in eV), and log10 of the rate constant per second at 200, 300 and 400 °C. All are for the bare face, and count from reactants that lie apart, so crowding changes them. A rate is the constant times each reactant's coverage, and a landing's is for one site at its dose's pressure. The bonds and the prefactor are rev-vdW-DF2's, and the prefactor goes with the electronic barrier at 300 °C. The lists of fastest steps rank only scissions, chosen transfers and desorption, and not additions or most other reverse steps, which may be faster.", "cycle": {"simulation": "rev-vdW-DF2's at 575 °C", "outcome": "self-limited growth, off the film's composition, with solid SiO2 favoured", "its last cycle's balance for each Mo atom, to two figures, without traces but with side reactions, which an endless supply of gas can make huge": "1.3 MoO2Cl2(g) + 5 SiH4(g) → MoSi2(s) + 0.056 MoOCl3(g) + 0.24 MoOCl2(g) + 0.97 SiCl2(g) + 2 SiO(g) + 9.6 H2(g) + 0.32 H2O(g)", "route": "One closed route along that cycle's net flows, for one unit of MoSi2. Others run beside it, so its net reaction needn't be the balance. On balance this route takes up no H2.", "net": {"reaction": "MoO2Cl2(g) + 5 SiH4(g) → MoSi2(s) + SiCl2(g) + 2 SiO(g) + 10 H2(g)", "electronic energy, and free energy at 200, 300 and 400 °C with each gas at 1 bar, in eV": {"rev-vdW-DF2": [1.11, -3.15, -3.95, -4.77], "r²SCAN+rVV10": [2.07, -2.19, -2.99, -3.81], "optB88-vdW": [1.67, -2.59, -3.39, -4.21], "RPBE": [1.98, -2.28, -3.08, -3.9]}, "agreement": "The functionals agree on the sign at 300 °C, where they differ by up to 0.96 eV, or 29% of its mean size.", "by_other_methods": {"about": "Enthalpy at 298 K, partly from measurement. The gases and the solid's free atoms are in each method, in Gaussians, with rev-vdW-DF2's vibrations. The atoms condense by their elements' measured enthalpies of sublimation (CRC Handbook, 2000), and a compound forms from its elements in rev-vdW-DF2. It has no spin–orbit coupling, whose lowering of a heavy atom would put deposition further downhill. No rate or simulation uses it. Against the tabulated enthalpies of 12 reductions of gaseous halides and oxides by H₂, the mean absolute error was 0.46 eV (20% of the mean size) in ωB97M-V, 0.55 (23%) in ωB97M(2) and 0.35 (15%) in CCSD(T). So ωB97M-V missed our pass mark (0.5 eV and 15%). On the 26 reactions by which the slabs' methods were checked, the mean absolute error was 0.72 eV (21% of the mean size) in ωB97M-V, 0.85 (25%) in ωB97M(2) and 0.32 (9.4%) in CCSD(T). On the 3 that burn ligands, the mean absolute error was 1.68 eV (2.7% of the mean size) in ωB97M-V, 1.68 (2.7%) in ωB97M(2) and 0.32 (2.1%) in CCSD(T) (on the 1 that gave a value). No scored case had Rh or Ir.", "enthalpy_at_25_°C_eV": {"CCSD(T)": -0.2, "ωB97M-V": -0.52, "ωB97M(2)": 0.43}}}, "doses": [{"dose": "MoO2Cl2", "sum": "MoO2Cl2(g) + 3 Si* → MoSi2(s) + SiCl2(g) + 2 O*", "steps": [{"step": "MoO2Cl2(g) → MoO2Cl2*", "rev-vdW-DF2": [-2.66, 0.0, 3.8, 3.7, 3.7], "r²SCAN+rVV10": [-3.02, 0.0, 3.8, 3.7, 3.7], "optB88-vdW": [-2.56, 0.0, 3.8, 3.7, 3.7], "RPBE": [-0.7, 0.0, 3.8, 3.3, 2.5]}, {"step": "MoO2Cl2* → MoO2Cl* + Cl*, with no saddle by assumption", "note": "Many starts of MoO2Cl2* fell apart as they relaxed on the learned potential PET-MAD, so the simulation lets it split and rejoin with no saddle, beside any path that has one. DFT didn't test that.", "reaction_energy_eV": {"rev-vdW-DF2": -0.79, "r²SCAN+rVV10": -0.76, "optB88-vdW": -0.82, "RPBE": -0.85}}, {"step": "MoO2Cl* → MoOCl* + O*", "rev-vdW-DF2": [-0.35, 0.42, 9.6, 10.4, 10.9], "r²SCAN+rVV10": [-0.39, 0.48, 8.9, 9.8, 10.4], "optB88-vdW": [-0.36, 0.37, 10.1, 10.8, 11.2], "RPBE": [-0.32, 0.12, 12.7, 12.9, 13.1], "bonds_at_the_saddle": "Mo–O 2.73 Å", "log10_prefactor": 14.0}, {"step": "MoOCl* → MoO* + Cl*", "note": "Its lowest proposed path only rose, with no saddle, so the barrier is a lower bound for that path.", "rev-vdW-DF2": [0.12, 0.19, 10.5, 10.9, 11.1], "r²SCAN+rVV10": [0.19, 0.21, 10.4, 10.7, 11.0], "optB88-vdW": [0.1, 0.17, 10.7, 11.0, 11.3], "RPBE": [-0.26, 0.14, 11.1, 11.3, 11.5], "log10_prefactor": 12.6}, {"step": "MoO* → Mo(s) + O*, as at a kink, with no saddle by assumption", "reaction_energy_eV": {"rev-vdW-DF2": -1.42, "r²SCAN+rVV10": -1.5, "optB88-vdW": -1.4, "RPBE": -0.92}}, {"step": "1/2 Mo(s) + Si* → 1/2 MoSi2(s)", "times": "2", "reaction_energy_eV": {"rev-vdW-DF2": -0.9, "r²SCAN+rVV10": -0.98, "optB88-vdW": -0.83, "RPBE": -0.88}}, {"step": "Cl* + Si* → SiCl*", "rev-vdW-DF2": [0.14, 1.08, 1.7, 3.7, 5.1], "r²SCAN+rVV10": [0.13, 1.22, 0.1, 2.4, 4.0], "optB88-vdW": [0.09, 1.03, 2.2, 4.1, 5.4], "RPBE": [-0.01, 0.91, 3.4, 5.1, 6.3], "bonds_at_the_saddle": "Si–Cl 2.17 Å", "log10_prefactor": 13.1}, {"step": "SiCl* + Cl* → SiCl2*", "rev-vdW-DF2": [0.33, 1.11, 1.0, 3.1, 4.5], "r²SCAN+rVV10": [0.36, 1.24, -0.3, 1.9, 3.6], "optB88-vdW": [0.3, 1.1, 1.1, 3.2, 4.6], "RPBE": [0.22, 1.1, 1.1, 3.1, 4.6], "bonds_at_the_saddle": "Si–Cl 3.04 Å", "log10_prefactor": 12.8}, {"step": "SiCl2* → SiCl2(g)", "rev-vdW-DF2": [2.56, 2.56, -9.5, -5.0, -1.8], "r²SCAN+rVV10": [2.89, 2.89, -12.9, -7.8, -4.2], "optB88-vdW": [2.55, 2.55, -9.4, -4.9, -1.7], "RPBE": [1.82, 1.82, -1.6, 1.6, 3.8], "log10_prefactor": 17.6}]}, {"dose": "SiH4", "sum": "5 SiH4(g) → 10 H2(g) + 5 Si*", "steps": [{"step": "SiH4(g) → SiH4*", "times": "5", "rev-vdW-DF2": [-1.12, 0.0, 5.2, 5.1, 5.1], "r²SCAN+rVV10": [-1.26, 0.0, 5.2, 5.1, 5.1], "optB88-vdW": [-1.0, 0.0, 5.2, 5.1, 5.1], "RPBE": [-0.52, 0.0, 5.2, 5.1, 5.1]}, {"step": "SiH4* → SiH3* + H*, with no saddle by assumption", "times": "5", "note": "Many starts of SiH4* fell apart as they relaxed on the learned potential PET-MAD, so the simulation lets it split and rejoin with no saddle, beside any path that has one. DFT didn't test that.", "reaction_energy_eV": {"rev-vdW-DF2": -0.72, "r²SCAN+rVV10": -0.73, "optB88-vdW": -0.76, "RPBE": -0.71}}, {"step": "SiH3* → SiH2* + H*", "times": "5", "rev-vdW-DF2": [0.0, 0.61, 6.9, 7.9, 8.7], "r²SCAN+rVV10": [0.0, 0.59, 7.1, 8.1, 8.8], "optB88-vdW": [0.0, 0.64, 6.5, 7.6, 8.4], "RPBE": [0.01, 0.56, 7.4, 8.3, 9.0], "bonds_at_the_saddle": "Si–H 1.83 Å", "log10_prefactor": 13.3}, {"step": "SiH2* → SiH* + H*", "times": "5", "rev-vdW-DF2": [-0.3, 0.32, 9.5, 10.0, 10.4], "r²SCAN+rVV10": [-0.38, 0.19, 10.9, 11.2, 11.4], "optB88-vdW": [-0.24, 0.39, 8.8, 9.4, 9.9], "RPBE": [-0.25, 0.24, 10.3, 10.7, 10.9], "bonds_at_the_saddle": "Si–H 1.88 Å", "log10_prefactor": 12.8}, {"step": "SiH* → Si* + H*", "times": "5", "rev-vdW-DF2": [0.0, 0.35, 9.8, 10.4, 10.8], "r²SCAN+rVV10": [0.0, 0.4, 9.2, 9.9, 10.4], "optB88-vdW": [0.08, 0.36, 9.7, 10.3, 10.7], "RPBE": [-0.04, 0.26, 10.7, 11.2, 11.5], "bonds_at_the_saddle": "Si–H 2.01 Å", "log10_prefactor": 13.5}, {"step": "2 H* → H2*", "times": "10", "note": "Its top is the highest of several saddles.", "rev-vdW-DF2": [1.01, 1.18, 2.1, 4.3, 6.0], "r²SCAN+rVV10": [1.17, 1.29, 0.9, 3.4, 5.2], "optB88-vdW": [0.96, 1.14, 2.5, 4.7, 6.3], "RPBE": [0.86, 1.11, 2.8, 5.0, 6.5], "bonds_at_the_saddle": "H–H 0.76 Å", "log10_prefactor": 14.8}, {"step": "H2* → H2(g)", "times": "10", "rev-vdW-DF2": [0.06, 0.06, 11.4, 11.4, 11.3], "r²SCAN+rVV10": [0.05, 0.05, 11.5, 11.4, 11.4], "optB88-vdW": [0.07, 0.07, 11.3, 11.2, 11.2], "RPBE": [-0.01, 0.0, 12.2, 12.0, 11.8], "log10_prefactor": 11.9}]}, {"dose": "H2", "sum": "2 Si* + 2 O* → 2 SiO(g)", "steps": [{"step": "Si* + O* → SiO*", "times": "2", "rev-vdW-DF2": [0.19, 0.59, 6.7, 7.8, 8.6], "r²SCAN+rVV10": [0.29, 0.74, 5.2, 6.5, 7.5], "optB88-vdW": [0.12, 0.58, 6.9, 8.0, 8.7], "RPBE": [0.26, 0.59, 6.8, 7.8, 8.6], "bonds_at_the_saddle": "O–Si 2.30 Å", "log10_prefactor": 13.0}, {"step": "SiO* → SiO(g)", "times": "2", "rev-vdW-DF2": [2.32, 2.32, -7.3, -3.2, -0.3], "r²SCAN+rVV10": [2.62, 2.62, -10.6, -5.8, -2.6], "optB88-vdW": [2.24, 2.24, -6.5, -2.5, 0.3], "RPBE": [1.66, 1.66, -0.3, 2.6, 4.7], "log10_prefactor": 17.2}]}]}, "competing_reactions": {"fastest_steps_of_each_reactant_and_ligand": {"MoO2Cl2*": [{"step": "MoO2Cl2* → MoO2Cl* + Cl*, with no saddle by assumption", "values": "as above"}, {"step": "MoO2Cl2* → MoOCl2* + O*", "rev-vdW-DF2": [-1.0, 0.25, 10.5, 10.9, 11.2], "r²SCAN+rVV10": [-1.06, 0.26, 10.3, 10.8, 11.1], "optB88-vdW": [-1.01, 0.18, 11.1, 11.5, 11.7], "RPBE": [-1.0, 0.02, 12.9, 12.9, 12.9], "bonds_at_the_saddle": "Mo–O 2.71 Å", "log10_prefactor": 13.1}, {"step": "MoO2Cl2* + Si* → MoO2Cl* + SiCl*", "rev-vdW-DF2": [-0.64, 0.53, 8.5, 9.5, 10.1], "r²SCAN+rVV10": [-0.62, 0.66, 7.0, 8.3, 9.1], "optB88-vdW": [-0.73, 0.4, 9.9, 10.6, 11.1], "RPBE": [-0.87, 0.12, 12.8, 13.1, 13.1], "bonds_at_the_saddle": "Mo–Cl 4.17 Å, Cl–Si 2.16 Å", "log10_prefactor": 14.1}, {"step": "MoO2Cl2* → MoO2Cl2(g)", "rev-vdW-DF2": [2.66, 2.66, -8.5, -3.7, -0.4], "r²SCAN+rVV10": [3.02, 3.02, -12.3, -6.9, -3.1], "optB88-vdW": [2.56, 2.56, -7.5, -2.9, 0.3], "RPBE": [0.7, 0.7, 12.4, 13.1, 13.1], "log10_prefactor": 19.7}], "SiH4*": [{"step": "SiH4* → SiH3* + H*, with no saddle by assumption", "values": "as above"}, {"step": "SiH4* → SiH3* + H*", "note": "Its top isn't a converged saddle, but is held where a learned potential's was.", "rev-vdW-DF2": [-0.72, 0.2, 10.9, 11.3, 11.6], "r²SCAN+rVV10": [-0.73, 0.23, 10.6, 11.1, 11.4], "optB88-vdW": [-0.76, 0.16, 11.4, 11.7, 11.9], "RPBE": [-0.71, 0.22, 10.7, 11.1, 11.4], "log10_prefactor": 13.1}, {"step": "SiH4* → SiH4(g)", "rev-vdW-DF2": [1.12, 1.12, 4.3, 6.3, 7.6], "r²SCAN+rVV10": [1.26, 1.26, 2.8, 5.1, 6.6], "optB88-vdW": [1.0, 1.0, 5.6, 7.3, 8.5], "RPBE": [0.52, 0.52, 10.7, 11.6, 12.2], "log10_prefactor": 16.1}], "H2*": [{"step": "H2* → H2(g)", "values": "as above"}, {"step": "H2* → 2 H*", "note": "Its top is the highest of several saddles.", "rev-vdW-DF2": [-1.01, 0.17, 9.3, 9.6, 9.8], "r²SCAN+rVV10": [-1.17, 0.12, 9.8, 10.1, 10.2], "optB88-vdW": [-0.96, 0.18, 9.2, 9.5, 9.8], "RPBE": [-0.86, 0.25, 8.5, 8.9, 9.2], "bonds_at_the_saddle": "H–H 0.76 Å", "log10_prefactor": 11.1}, {"step": "H2* + O* → OH* + H*", "note": "Its top is the highest of several saddles.", "rev-vdW-DF2": [-0.3, 0.9, 0.1, 1.7, 2.8], "r²SCAN+rVV10": [-0.42, 0.84, 0.8, 2.2, 3.2], "optB88-vdW": [-0.24, 0.99, -0.8, 0.9, 2.1], "RPBE": [-0.28, 1.06, -1.6, 0.3, 1.6], "bonds_at_the_saddle": "H–H 1.13 Å, H–O 1.17 Å", "log10_prefactor": 9.6}]}, "the_precursor_alone": {"about": "One dose and purge of the precursor on the clean face at 400 °C, in rev-vdW-DF2's simulation.", "gases_given_off_less_taken_up_per_nm2": {"MoO2Cl2(g)": -15, "MoOCl3(g)": 9.7, "MoCl4(g)": 0.076, "SiCl2(g)": 0.02, "MoOCl2(g)": 0.018}, "left_on_each_nm2": {"O*": 20, "SiCl2*": 0.14}, "one_of_its_routes": "1/12 Mo5Si3(s) + MoO2Cl2(g) → 1/4 Mo3Si(s) + 2/3 MoOCl3(g) + 4/3 O*", "steps": [{"step": "MoO2Cl2(g) → MoO2Cl2*", "values": "as above"}, {"step": "MoO2Cl2* → MoOCl2* + O*", "times": "2/3", "values": "as above"}, {"step": "MoO2Cl2* → MoO2Cl* + Cl*, with no saddle by assumption", "times": "1/3", "values": "as above"}, {"step": "MoO2Cl* → MoOCl* + O*", "times": "1/3", "values": "as above"}, {"step": "MoOCl* → MoO* + Cl*", "times": "1/3", "values": "as above"}, {"step": "MoOCl2* + Cl* → MoOCl3*", "times": "2/3", "rev-vdW-DF2": [0.74, 0.92, 3.3, 5.0, 6.2], "r²SCAN+rVV10": [0.8, 0.99, 2.6, 4.4, 5.7], "optB88-vdW": [0.72, 0.89, 3.7, 5.3, 6.5], "RPBE": [0.57, 0.72, 5.5, 6.8, 7.7], "bonds_at_the_saddle": "Mo–Cl 3.33 Å", "log10_prefactor": 13.1}, {"step": "MoOCl3* → MoOCl3(g)", "times": "2/3", "rev-vdW-DF2": [3.43, 3.43, -16.0, -9.8, -5.5], "r²SCAN+rVV10": [3.58, 3.58, -17.6, -11.2, -6.6], "optB88-vdW": [3.34, 3.34, -15.0, -9.0, -4.8], "RPBE": [1.63, 1.63, 3.2, 6.0, 8.0], "log10_prefactor": 20.3}, {"step": "MoO* → Mo(s) + O*, as at a kink, with no saddle by assumption", "times": "1/3", "values": "as above"}, {"step": "3/4 Mo5Si3(s) → 5/4 Mo3Si(s) + Si*", "times": "1/5", "reaction_energy_eV": {"rev-vdW-DF2": 0.93, "r²SCAN+rVV10": 1.01, "optB88-vdW": 0.9, "RPBE": 0.94}}, {"step": "5/3 Mo(s) + Si* → 1/3 Mo5Si3(s)", "times": "1/5", "reaction_energy_eV": {"rev-vdW-DF2": -1.21, "r²SCAN+rVV10": -1.34, "optB88-vdW": -1.14, "RPBE": -1.21}}]}, "by_thermodynamics": {"about": "Each reactant's most favourable overall reaction by itself or with the film, whatever its rate, among the calculated solids and this network's gases, by rev-vdW-DF2's free energy at 300 °C.", "MoO2Cl2": {"reaction": "11/8 Mo5Si3(s) + MoO2Cl2(g) → 21/8 Mo3Si(s) + SiO2(s) + 1/2 SiCl4(g)", "electronic energy, and free energy at 200, 300 and 400 °C with each gas at 1 bar, in eV": {"rev-vdW-DF2": [-3.89, -3.12, -2.97, -2.83], "r²SCAN+rVV10": [-4.5, -3.73, -3.59, -3.44], "optB88-vdW": [-4.11, -3.34, -3.2, -3.05], "RPBE": [-2.76, -2.0, -1.85, -1.71]}, "agreement": "The functionals agree on the sign at 300 °C, where they differ by up to 1.74 eV, or 60% of its mean size."}, "SiH4": {"reaction": "1/7 Mo5Si3(s) + SiH4(g) → 5/7 MoSi2(s) + 2 H2(g)", "electronic energy, and free energy at 200, 300 and 400 °C with each gas at 1 bar, in eV": {"rev-vdW-DF2": [-0.77, -1.26, -1.35, -1.44], "r²SCAN+rVV10": [-0.77, -1.25, -1.34, -1.44], "optB88-vdW": [-0.55, -1.04, -1.13, -1.22], "RPBE": [-0.56, -1.04, -1.13, -1.23]}, "agreement": "The functionals agree on the sign at 300 °C, where they differ by up to 0.22 eV, or 18% of its mean size."}, "H2": "none"}, "decomposition_in_the_gas": {"method": "Single points in Gaussian bases in our DFT code, on PBE0-D3(BJ) structures, for the single steps that a search with the learned potential OrbMol-v2 found likeliest. Saddles have transition-state theory's rates, and bonds that break without one a ceiling, from rejoining at every collision. The rates are for 10 Pa of the vapour in 100 Pa of N2, and are forward ones alone, so less is lost where the products rejoin. Surfaces, chains and routes of several steps aren't counted, and can be far faster. Against 5 measured rates of silanes' and aluminium alkyls' eliminations at high pressure, the rates were off by a mean factor of 18.1 in ωB97M-V, 19.8 in PBE0-D3(BJ) and 86.0 in r²SCAN-D4. As free-energy barriers, in ωB97M-V, 8 differences between them of over 0.2 eV (0.68 on average) were 29% off, and 100% had the right sign. So ωB97M-V missed our pass mark (tenfold, with differences under 50% off and 85% right in sign). No transition metal's rate was checked, nor the slowing at low pressure. These rates aren't in the simulation.", "MoO2Cl2": {"fastest_at_400_°C": "MoO2Cl2 → MoO2Cl + Cl", "log10 of a ceiling on the calculated channels' forward rate per second at 200, 300 and 400 °C": {"ωB97M-V": [-27.8, -20.4, -15.4], "PBE0-D3(BJ)": [-28.8, -21.3, -16.1], "r²SCAN-D4": [-30.6, -22.7, -17.2], "ωB97M(2)": [-29.0, -21.4, -16.2], "CCSD(T)": [-27.8, -20.5, -15.4]}}, "SiH4": {"fastest_at_400_°C": "SiH4 → SiH2 + H2", "doubts": ["This molecule is one of the check's. At 837 °C and high pressure, ωB97M-V's rate for single molecules is 7.4 times too slow."], "log10 of the calculated channels' forward rate per second at 200, 300 and 400 °C": {"ωB97M-V": [-13.9, -9.4, -6.3], "PBE0-D3(BJ)": [-14.8, -10.2, -6.9], "r²SCAN-D4": [-15.2, -10.5, -7.2], "ωB97M(2)": [-14.9, -10.2, -7.0], "CCSD(T)": [-14.4, -9.8, -6.7]}}, "H2": {"fastest_at_400_°C": "H2 → 2 H", "log10 of a ceiling on the calculated channels' forward rate per second at 200, 300 and 400 °C": {"ωB97M-V": [-39.8, -31.6, -25.8], "PBE0-D3(BJ)": [-38.0, -30.1, -24.5], "r²SCAN-D4": [-39.4, -31.3, -25.6], "ωB97M(2)": [-39.8, -31.6, -25.8], "CCSD(T)": [-40.2, -31.9, -26.1]}}}}, "simulated_growth": {"about": "Simulated every 25 °C. Growth is the metal's atoms a nm² in the last cycle, and counts from 0.15. It's unlimited, as in chemical vapour deposition, if it's over 30 or if a dose of the precursor by itself still deposits over a quarter as much after 200 to 1,900 s of it, on the shared steps, which lack any traps or routes that this cycle's add. That deposit may then still be changing, by tenfold or more. What one reactant deposits otherwise is named at about that share, and etching is a net loss of the metal. Such rates assume an endless supply of gas. Self-limited growth needn't be saturated, since the cycle may clear the residues that stop a reactant by itself. A window is where growth is self-limited, the metal's share of the deposit is within 9 at.% of the film's, the precursor doesn't go on depositing with its residues, and no foreign solid is named. One is named only if it's favoured at the end of every dose (in unlimited growth, of the precursor's), among the elements and the incomplete set of compounds, nearly all binary, that were calculated. The face also has to hold over one atom a nm² of each of its foreign elements, even if only in whole ligands, so a solid may be favoured within a window too. Of several, the one that gains most for each of its atoms is named, though another may be more stable. All four functionals put every checked deposition from a halide, a carbonyl or RuO4 too far uphill, by about half of its enthalpy's mean size, so a lack of growth, or etching, may be false even where they agree.", "doubt": "MoOCl2 or SiO leaves as fast as its vapour pressure in the model allows at 550 to 650 °C in rev-vdW-DF2; 350 °C in r²SCAN+rVV10; 550 to 650 °C in optB88-vdW; 425 to 550 °C in RPBE. That rate is an upper bound, and the pressure can be several powers of ten off, so any etching, onset or end of growth there is unsure. Near or below the simulated amounts of O*, DFT's layers rebuild the face or react, so their saturation is unsure, and a real face may go on reacting.", "rev-vdW-DF2": {"outcomes": {"50 to 550 °C": "no growth of Mo5Si3, with solid SiO2 favoured", "575 to 625 °C": "self-limited growth, off the film's composition, with solid SiO2 favoured", "650 °C": "self-limited growth, off the film's composition; a dose converts or removes nearly all of the main solid within reach, so the amounts may depend on that assumed depth"}, "°C": [100, 150, 200, 250, 300, 350, 400], "Mo in a cycle": [0, 0.0081, 0, 0, 0, 0, 0], "Si in a cycle": [0, 0.016, 0, 0, 0, 0, 0], "Mo from the precursor alone": [0, 0.0065, 0, 0, 0, 0, 0], "still_changing_in_the_last_cycle": "175 °C", "earlier_cycles_that_did_grow_where_the_last_doesn't,_if_ten_or_more": {"200 °C": 12}, "at_400_°C_where_the_cycles_give_no_growth": {"left_on_each_nm2": {"O*": 20, "Si*": 18}}}, "r²SCAN+rVV10": {"outcomes": {"50 to 650 °C": "no growth of Mo5Si3, with solid SiO2 favoured"}, "°C": [100, 150, 200, 250, 300, 350, 400], "Mo in a cycle": [0, 0.015, 0, 0, 0, 0, 0], "Si in a cycle": [0, 0, 0, 0, 0, 0], "Mo from the precursor alone": [0, 0.0062, 0.018, 0, 0, 0, 0], "still_changing_in_the_last_cycle": "175 °C", "earlier_cycles_that_did_grow_where_the_last_doesn't,_if_ten_or_more": {"200 °C": 10}, "at_400_°C_where_the_cycles_give_no_growth": {"left_on_each_nm2": {"O*": 20, "Si*": 18}}}, "optB88-vdW": {"outcomes": {"50 to 550 °C": "no growth of Mo5Si3, with solid SiO2 favoured", "575 to 625 °C": "self-limited growth, off the film's composition, with solid SiO2 favoured", "650 °C": "self-limited growth, off the film's composition, with solid SiO2 favoured; a dose converts or removes nearly all of the main solid within reach, so the amounts may depend on that assumed depth"}, "°C": [100, 150, 200, 250, 300, 350, 400], "Mo in a cycle": [0, 0, 0, 0, 0, 0, 0], "Si in a cycle": [0, 0.008, 0, 0, 0, 0, 0], "Mo from the precursor alone": [0, 0, 0, 0, 0, 0, 0], "earlier_cycles_that_did_grow_where_the_last_doesn't,_if_ten_or_more": {"200 °C": 11}, "at_400_°C_where_the_cycles_give_no_growth": {"left_on_each_nm2": {"O*": 20, "Si*": 18}}}, "RPBE": {"outcomes": {"50 to 400 °C": "no growth of Mo5Si3, with solid SiO2 favoured", "425 to 450 °C": "self-limited growth, off the film's composition, with solid SiO2 favoured", "475 to 525 °C": "self-limited growth, off the film's composition", "550 to 650 °C": "self-limited growth, off the film's composition; a dose converts or removes nearly all of the main solid within reach, so the amounts may depend on that assumed depth"}, "°C": [100, 150, 200, 250, 300, 350, 400], "Mo in a cycle": [0, 0, 0, 0, 0, 0, 0.027], "Si in a cycle": [0, 0, 0, 0, 0, 0, 0.055], "Mo from the precursor alone": [0, 0, 0, 0, 0, 0, 0], "still_changing_in_the_last_cycle": "50 to 100 °C", "at_400_°C_where_the_cycles_give_no_growth": {"left_on_each_nm2": {"Si*": 18, "O*": 9.4}, "most_limiting_step": "SiO* → SiO(g), in the dose and purge of H2. Its barrier on the bare face is 1.66 eV. Made ten times faster both ways, it raises the growth a few cycles later from 0.027 to 0.35, the most of 13 tried that pile up no residue. Over the last 20 of 200 more cycles the mean growth is 0.36 with that haste, and 0.027 without. The gas's vapour pressure may be what limits it."}}, "rev-vdW-DF2, if every adsorbate crowds every other": {"50 to 550 °C": "no growth of Mo5Si3, with solid SiO2 favoured", "575 to 625 °C": "self-limited growth, off the film's composition, with solid SiO2 favoured", "650 °C": "self-limited growth, off the film's composition"}, "rev-vdW-DF2, if a metal atom can join or leave the film with one halogen, as at a kink": {"50 to 550 °C": "no growth of Mo5Si3, with solid SiO2 favoured", "575 to 625 °C": "self-limited growth, off the film's composition, with solid SiO2 favoured", "650 °C": "self-limited growth, off the film's composition; a dose converts or removes nearly all of the main solid within reach, so the amounts may depend on that assumed depth"}}, "one_simulated_cycle": {"about": "Cycle 4 of rev-vdW-DF2's simulation at 575 °C, on each nm². Only the largest amounts are given.", "doses": [{"dose": "MoO2Cl2", "gases_given_off_less_taken_up": {"MoO2Cl2(g)": -0.53, "SiCl2(g)": 0.39, "SiO(g)": 0.15, "MoOCl2(g)": 0.098, "MoOCl3(g)": 0.023}, "left_after_its_purge": {"O*": 20, "Si*": 16}, "change_in_solids": {"MoSi2(s)": 0.4}}, {"dose": "SiH4", "gases_given_off_less_taken_up": {"H2(g)": 4.0, "SiH4(g)": -2.0, "SiO(g)": 0.32}, "left_after_its_purge": {"O*": 20, "Si*": 18}, "change_in_solids": {}}, {"dose": "H2", "gases_given_off_less_taken_up": {"SiO(g)": 0.32, "H2(g)": -0.15, "H2O(g)": 0.13, "SiH4(g)": 0.012}, "left_after_its_purge": {"O*": 19, "Si*": 18}, "change_in_solids": {}}]}, "simulated_window_up_to_400_°C": {"rev-vdW-DF2": "none", "r²SCAN+rVV10": "none", "optB88-vdW": "none", "RPBE": "none", "agreement": "No functional has one.", "rev-vdW-DF2, if every adsorbate crowds every other": "none", "rev-vdW-DF2, if a metal atom can join or leave the film with one halogen, as at a kink": "none"}}